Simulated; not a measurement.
{"property": "hyperfine couplings of a paramagnetic defect, as ESR and ENDOR would see them", "host": "cubic BN", "formula": "BN", "defect": "C on a site of B next to O on a site of N", "symbol": "C_B–O_N", "charge": -1, "spin_S": "1/2", "method": "Every coupling is calculated by DFT, and not measured, in the plane-wave PAW program VASP 6.6.1 (a patched build), with the tensors as in Szász, Hornos, Marsman and Gali (Phys. Rev. B 88, 075202). Each is under its method's name: the screened hybrid HSE06; DD-PBE0, an unscreened hybrid with a share of 1/ε∞ = 0.224 of exact exchange (with ε∞ from r²SCAN in our DFT code); the meta-GGA r²SCAN; or the GGA PBEsol. With less exact exchange a trapped carrier tends to spread further. The cell has 216 sites, on r²SCAN's lattice from our DFT code, with the Γ point alone, a cutoff of 400 eV and the PAW files B, C, N and O. The starting structure and the spin came from an earlier search over sites, shapes and spins, in r²SCAN and HSE06 in our DFT code. HSE06 relaxed it at that spin, aiming at forces under 0.05 eV/Å. Each method was then made self-consistent at that one structure and spin, from HSE06's orbitals. The contact term includes VASP's perturbative term for the core's polarisation at B, C, N and O, which VASP finds with a GGA's potential in every method. The calculation is scalar-relativistic, with no spin–orbit coupling, and so has no g shift and no orbital term. It has no vibrations either. Nuclear spins, moments and abundances are from EasySpin's table, after Stone (IAEA INDC(NDS)-0658 and 0650).", "lab_check": "For nuclei other than transition-metal guests' own, the method passed its check against 73 measured couplings of 45 centres: HSE06's median error in a coupling's size was 7%, with 65 within 30%. DD-PBE0's was 7%, r²SCAN's 10% and PBEsol's 19%. HSE06's median error in 16 measured quadrupole couplings' sizes was 8%, and 58 of 71 centres had the point group of their source's model. Signs weren't checked, and many of the measured values were read from abstracts or from others' tables. Another 8 measured centres have no finished calculation.", "known_error": "In tests in HSE06 on a few centres, the largest coupling of the atom with the most spin changed by up to 7% in a cell twice as large (5 centres, in SiC, AlN, Si₃N₄ and HfO₂), by up to 3% with a higher cutoff and finer grids (9 centres), and by under 1% when relaxed further (10). In the first two of those tests, weaker couplings changed by up to 11% and 6%. All of those were at the Γ point. For five more centres in smaller cells of InGaZnO₄, In₂O₃ and ZnO, three of them at a mean-value point, the higher cutoff and finer grids changed none by over 4%. In narrower gaps the spin reaches further, and the errors are larger: for Se⁺ in Si, in PBEsol, 512 sites on a mesh changed the nearest Si's coupling by about 20%, and a weaker one by over a factor of two. Each PAW file was tested on a few small radicals or free ions, against all-electron X2C in PySCF in the same functional, with the coupling's operator by our own code. Each isotope below has VASP's error in a for the worst test with s-like spin, and for the worst with pure p or d spin, whose a comes from polarisation alone, where there was such a test. Those errors are percentages of the all-electron HSE06 value, and a positive one lies on the side away from zero. With p or d spin, much of r²SCAN's and PBEsol's difference from HSE06 in a is this error in the core's treatment, so b and the atoms' spins compare the functionals more fairly. The field gradients weren't tested in that way. Quadrupole couplings of B, Zn, Ga, Ge and In may be somewhat off. Searching 61 defects again, with three times the random moves, found a lower state at 7 of their 183 stable charges (4%).", "definitions": "Couplings are for H = S·A·I, with the state's whole spin S, and include the sign of the isotope's magnetic moment. The isotropic part a is the contact term. The axial part b is half of the dipolar principal value of largest size, so an axial tensor has a + 2b along its axis and a − b across it. At g = 2, 28.0 MHz splits a line by 1 mT. Vzz is the electric field gradient's principal value of largest size, and η is |Vxx − Vyy|/|Vzz|. In the methods other than HSE06, b and Vzz are from the principal values whose axes lie nearest to HSE06's. An atom's spin is the net spin, in electrons, of all the space that is nearer to it than to any other atom, so a vacancy's is shared among its neighbours. The parts by angular momentum are those within its PAW sphere, which misses much of a diffuse orbital and can take in some of a neighbour's. Places are in Å from the defect's middle. They and the axes are in the Cartesian frame of the primitive cell below. A small v is a vacancy.", "structure_in_HSE06": {"in_words": "One C lies 0.66 Å from a 4-fold site of B, with 2 N at 1.43 Å and 1 B at 1.58 Å. One O lies 0.42 Å from a 4-fold site of N, with 3 B at 1.46 to 1.52 Å. Those two atoms are 2.10 Å apart. Of the host's other atoms, these have drawn apart: B–N from 1.56 to 2.34 Å.", "atoms_as_element_x_y_z_spin": ["C 0.40 -0.40 0.88 0.67", "O -0.40 0.40 -0.88 0.06", "N 1.60 0.22 1.39 0.02", "N -0.22 -1.60 1.39 0.02", "B -1.16 -0.65 -1.55 0.00", "B 0.65 1.16 -1.55 0.00", "B -0.69 0.69 0.59 0.00", "B 0.72 1.16 2.26 0.01", "B -1.16 -0.72 2.26 0.01"]}, "spin_on_all_atoms_by_element": {"HSE06": {"B": 0.1, "C": 0.67, "N": 0.18, "O": 0.06}, "DD-PBE0": {"B": 0.1, "C": 0.66, "N": 0.18, "O": 0.06}, "r²SCAN": {"B": 0.1, "C": 0.67, "N": 0.17, "O": 0.06}, "PBEsol": {"B": 0.14, "C": 0.59, "N": 0.21, "O": 0.06}}, "isotopes": {"¹³C": {"I": "1/2", "γ/2π_MHz/T": 10.708, "natural_abundance_percent": 1.07, "tests_on_radicals": {"with s-like spin": {"all_electron_a_in_HSE06_MHz": 288, "VASP's_error_percent": {"HSE06": 1, "r²SCAN": 9, "PBEsol": 5}}, "with pure p spin": {"all_electron_a_in_HSE06_MHz": 83.2, "VASP's_error_percent": {"HSE06": 5, "r²SCAN": 40, "PBEsol": 19}}, "VASP's_error_in_b_in_HSE06_percent": 3}}, "¹⁷O": {"I": "5/2", "γ/2π_MHz/T": -5.774, "Q_barn": -0.0256, "natural_abundance_percent": 0.038, "tests_on_radicals": {"with s-like spin": {"all_electron_a_in_HSE06_MHz": -275, "VASP's_error_percent": {"HSE06": 3, "r²SCAN": 15, "PBEsol": 6}}, "with pure p spin": {"all_electron_a_in_HSE06_MHz": -58.8, "VASP's_error_percent": {"HSE06": 5, "r²SCAN": 69, "PBEsol": 19}}, "VASP's_error_in_b_in_HSE06_percent": 2}}, "¹⁴N": {"I": "1", "γ/2π_MHz/T": 3.078, "Q_barn": 0.02044, "natural_abundance_percent": 99.632, "tests_on_radicals": {"with s-like spin": {"all_electron_a_in_HSE06_MHz": 127, "VASP's_error_percent": {"HSE06": 2, "r²SCAN": 13, "PBEsol": 5}}, "with pure p spin": {"all_electron_a_in_HSE06_MHz": 26.2, "VASP's_error_percent": {"HSE06": 6, "r²SCAN": 67, "PBEsol": 22}}, "VASP's_error_in_b_in_HSE06_percent": 3}}, "¹¹B": {"I": "3/2", "γ/2π_MHz/T": 13.663, "Q_barn": 0.04059, "natural_abundance_percent": 80.1, "tests_on_radicals": {"with s-like spin": {"all_electron_a_in_HSE06_MHz": 375, "VASP's_error_percent": {"HSE06": 1, "r²SCAN": 2, "PBEsol": 4}}, "with pure p spin": {"all_electron_a_in_HSE06_MHz": -22.0, "VASP's_error_percent": {"HSE06": 99, "r²SCAN": -81, "PBEsol": 5}}, "VASP's_error_in_b_in_HSE06_percent": 2}}}, "about_the_shells": "No symmetry was imposed on the runs. The approximate point group has those of the crystal's operations that keep the nearby atoms within 0.07 Å (0.2 Å in a flexible network, if its bonds match), and the main spins and their couplings within 15%, in HSE06 or on a mesh if one was run. Spins and tensors are averaged over it, since the supercell and its k-point often have less symmetry than the defect. Where they split like nuclei by more than that, the group found is too low. A shell is the nuclei of one element that lie about as far from the defect's middle and whose principal values match within about 5% of the largest, by symmetry or by chance. Its values are their mean, and its place, neighbours and axis are those of one of them. Only the defect's own atoms, those with the most spin and the most strongly coupled are given, and none that lies nearly as close to the defect's image in the next cell. The values are for one frozen structure, whose spin can be gathered on fewer atoms than ESR finds. A real centre that hops or tunnels between like distortions shows their average, and one on another of the host's sites may differ.", "approximate_point_group": "Cs", "shells": [{"nucleus": "¹³C", "count": 1, "role": "the defect's own and the one with the most spin in HSE06", "place_Å": "0.40 -0.40 0.88", "neighbours": "2 N at 1.43 Å and 1 B at 1.58 Å", "spin_on_each_atom": {"HSE06": 0.668, "DD-PBE0": 0.664, "r²SCAN": 0.67, "PBEsol": 0.587}, "spin_in_its_sphere_in_HSE06": {"s": 0.056, "p": 0.418}, "isotropic_a_MHz": {"HSE06": 318, "DD-PBE0": 313, "r²SCAN": 368, "PBEsol": 257}, "core's_part_of_a_in_HSE06_MHz": -88.2, "axial_b_MHz": {"HSE06": 78.0, "DD-PBE0": 77.6, "r²SCAN": 80.6, "PBEsol": 68.4}, "principal_values_in_HSE06_MHz": [474, 240, 240], "axis_of_b_in_HSE06": "-0.24 0.24 0.94"}, {"nucleus": "¹⁷O", "count": 1, "role": "the defect's own", "place_Å": "-0.40 0.40 -0.88", "from_the_nearest_atom_with_the_most_spin_Å": 2.1, "neighbours": "3 B at 1.46 to 1.52 Å", "spin_on_each_atom": {"HSE06": 0.056, "DD-PBE0": 0.056, "r²SCAN": 0.058, "PBEsol": 0.063}, "spin_in_its_sphere_in_HSE06": {"s": 0.005, "p": 0.043}, "isotropic_a_MHz": {"HSE06": -47.1, "DD-PBE0": -46.9, "r²SCAN": -47.2, "PBEsol": -46.2}, "core's_part_of_a_in_HSE06_MHz": 7.64, "axial_b_MHz": {"HSE06": -10.6, "DD-PBE0": -10.7, "r²SCAN": -11.1, "PBEsol": -11.5}, "principal_values_in_HSE06_MHz": [-68.3, -36.6, -36.5], "axis_of_b_in_HSE06": "0.48 -0.48 0.73", "quadrupole_coupling_eQVzz/h_MHz": {"HSE06": 10.1, "DD-PBE0": 10.1, "r²SCAN": 9.93, "PBEsol": 9.55}, "η_in_HSE06": 0.13}, {"nucleus": "¹⁴N", "count": 1, "place_Å": "1.65 -1.65 -0.62", "from_the_nearest_atom_with_the_most_spin_Å": 2.32, "neighbours": "3 B at 1.48 to 1.49 Å", "spin_on_each_atom": {"HSE06": 0.08, "DD-PBE0": 0.08, "r²SCAN": 0.076, "PBEsol": 0.086}, "spin_in_its_sphere_in_HSE06": {"s": 0.011, "p": 0.054}, "isotropic_a_MHz": {"HSE06": 31.9, "DD-PBE0": 31.6, "r²SCAN": 32.7, "PBEsol": 30.7}, "core's_part_of_a_in_HSE06_MHz": -3.88, "axial_b_MHz": {"HSE06": 4.6, "DD-PBE0": 4.6, "r²SCAN": 4.51, "PBEsol": 4.69}, "principal_values_in_HSE06_MHz": [41.0, 27.3, 27.3], "axis_of_b_in_HSE06": "0.58 -0.58 -0.57", "quadrupole_coupling_eQVzz/h_MHz": {"HSE06": -2.62, "DD-PBE0": -2.62, "r²SCAN": -2.61, "PBEsol": -2.16}, "η_in_HSE06": 0.07}, {"nucleus": "¹¹B", "count": 2, "place_Å": "-1.09 -2.46 0.35", "from_the_nearest_atom_with_the_most_spin_Å": 2.6, "neighbours": "4 N at 1.55 to 1.61 Å", "spin_on_each_atom": {"HSE06": 0.017, "DD-PBE0": 0.017, "r²SCAN": 0.018, "PBEsol": 0.018}, "spin_in_its_sphere_in_HSE06": {"s": 0.004, "p": 0.011}, "isotropic_a_MHz": {"HSE06": 19.6, "DD-PBE0": 19.7, "r²SCAN": 22.2, "PBEsol": 19.2}, "core's_part_of_a_in_HSE06_MHz": -1.6, "axial_b_MHz": {"HSE06": 2.2, "DD-PBE0": 2.21, "r²SCAN": 2.27, "PBEsol": 2.13}, "principal_values_in_HSE06_MHz": [24.0, 17.7, 17.1], "axis_of_b_in_HSE06": "0.66 0.60 0.45", "quadrupole_coupling_eQVzz/h_MHz": {"HSE06": 0.43, "DD-PBE0": 0.43, "r²SCAN": 0.44, "PBEsol": 0.41}, "η_in_HSE06": 0.68}, {"nucleus": "¹¹B", "count": 1, "place_Å": "-0.69 0.69 0.59", "from_the_nearest_atom_with_the_most_spin_Å": 1.58, "neighbours": "1 O at 1.52 Å, 2 N at 1.57 Å and 1 C at 1.58 Å", "spin_on_each_atom": {"HSE06": -0.005, "DD-PBE0": -0.004, "r²SCAN": -0.008, "PBEsol": 0.0}, "spin_in_its_sphere_in_HSE06": {"s": -0.003, "p": -0.013}, "isotropic_a_MHz": {"HSE06": -14.2, "DD-PBE0": -13.9, "r²SCAN": -17.9, "PBEsol": -9.85}, "core's_part_of_a_in_HSE06_MHz": 2.38, "axial_b_MHz": {"HSE06": -1.49, "DD-PBE0": -1.5, "r²SCAN": -1.42, "PBEsol": -1.51}, "principal_values_in_HSE06_MHz": [-17.2, -14.1, -11.4], "quadrupole_coupling_eQVzz/h_MHz": {"HSE06": -1.66, "DD-PBE0": -1.66, "r²SCAN": -1.68, "PBEsol": -1.61}, "η_in_HSE06": 0.63}, {"nucleus": "¹¹B", "count": 2, "place_Å": "-1.16 -0.72 2.26", "from_the_nearest_atom_with_the_most_spin_Å": 2.11, "neighbours": "4 N at 1.52 to 1.59 Å", "spin_on_each_atom": {"HSE06": 0.014, "DD-PBE0": 0.014, "r²SCAN": 0.013, "PBEsol": 0.016}, "spin_in_its_sphere_in_HSE06": {"s": 0.002, "p": 0.001}, "isotropic_a_MHz": {"HSE06": 10.9, "DD-PBE0": 11.0, "r²SCAN": 10.8, "PBEsol": 10.7}, "core's_part_of_a_in_HSE06_MHz": 0.31, "axial_b_MHz": {"HSE06": 1.07, "DD-PBE0": 1.06, "r²SCAN": 0.94, "PBEsol": 1.01}, "principal_values_in_HSE06_MHz": [13.0, 10.7, 8.99], "axis_of_b_in_HSE06": "0.83 -0.10 -0.55", "quadrupole_coupling_eQVzz/h_MHz": {"HSE06": 0.33, "DD-PBE0": 0.33, "r²SCAN": 0.33, "PBEsol": 0.33}, "η_in_HSE06": 0.88}, {"nucleus": "¹⁴N", "count": 1, "place_Å": "-0.22 0.22 3.13", "from_the_nearest_atom_with_the_most_spin_Å": 2.42, "neighbours": "4 B at 1.54 to 1.59 Å", "spin_on_each_atom": {"HSE06": 0.016, "DD-PBE0": 0.016, "r²SCAN": 0.016, "PBEsol": 0.015}, "spin_in_its_sphere_in_HSE06": {"s": 0.002, "p": 0.007}, "isotropic_a_MHz": {"HSE06": 5.84, "DD-PBE0": 5.84, "r²SCAN": 6.22, "PBEsol": 5.19}, "core's_part_of_a_in_HSE06_MHz": -0.52, "axial_b_MHz": {"HSE06": 0.86, "DD-PBE0": 0.86, "r²SCAN": 0.89, "PBEsol": 0.77}, "principal_values_in_HSE06_MHz": [7.57, 4.99, 4.96], "axis_of_b_in_HSE06": "-0.03 0.03 1.00", "quadrupole_coupling_eQVzz/h_MHz": {"HSE06": -0.55, "DD-PBE0": -0.55, "r²SCAN": -0.58, "PBEsol": -0.53}, "η_in_HSE06": 0.77}, {"nucleus": "¹⁴N", "count": 2, "place_Å": "-2.05 -1.60 3.11", "from_the_nearest_atom_with_the_most_spin_Å": 3.53, "neighbours": "4 B at 1.52 to 1.57 Å", "spin_on_each_atom": {"HSE06": 0.008, "DD-PBE0": 0.008, "r²SCAN": 0.008, "PBEsol": 0.008}, "spin_in_its_sphere_in_HSE06": {"s": 0.002, "p": 0.005}, "isotropic_a_MHz": {"HSE06": 6.16, "DD-PBE0": 6.22, "r²SCAN": 6.64, "PBEsol": 8.0}, "core's_part_of_a_in_HSE06_MHz": -0.27, "axial_b_MHz": {"HSE06": 0.47, "DD-PBE0": 0.47, "r²SCAN": 0.47, "PBEsol": 0.42}, "principal_values_in_HSE06_MHz": [7.11, 5.71, 5.67], "axis_of_b_in_HSE06": "0.72 0.38 -0.58", "quadrupole_coupling_eQVzz/h_MHz": {"HSE06": -0.39, "DD-PBE0": -0.39, "r²SCAN": -0.39, "PBEsol": -0.38}, "η_in_HSE06": 0.15}], "agreement_between_methods": {"about": "Each is against HSE06. The overlap is 1 − Σ|s − s′|/Σ(|s| + |s′|) over all atoms, and is 1 where their spins are the same. The counts and the mean are over the shells above that have a principal value of 5 MHz or more in HSE06, and the mean is of the changes' sizes, in the principal value whose axis lies nearest to that of HSE06's largest. DD-PBE0 has nearly HSE06's share of exact exchange in this host, so their agreement is little test.", "DD-PBE0": {"overlap_of_the_atoms'_spins": 1.0, "shells_with_the_same_sign_of_a": "8 of 8", "same_strongest_shell": true, "mean_change_in_the_largest_principal_value_percent": 1}, "r²SCAN": {"overlap_of_the_atoms'_spins": 0.99, "shells_with_the_same_sign_of_a": "8 of 8", "same_strongest_shell": true, "mean_change_in_the_largest_principal_value_percent": 8}, "PBEsol": {"overlap_of_the_atoms'_spins": 0.92, "shells_with_the_same_sign_of_a": "8 of 8", "same_strongest_shell": true, "mean_change_in_the_largest_principal_value_percent": 11}}, "host_crystal": {"space_group": "F-43m", "primitive_cell_Å": ["1.8049 -1.8049 0.0000", "-1.8049 0.0000 -1.8049", "1.8049 1.8049 0.0000"], "supercell_matrix": [[-3, 0, 3], [-3, 0, -3], [-3, -6, -3]], "nearest_image_Å": 10.8}, "run_times": ["a rough start in PBEsol or PBEsol+U, an HSE06 relaxation, and the couplings in HSE06 and then in the three other methods, in VASP (216 atoms): 2,012 s on 16 vCPUs (AMD EPYC)."]}